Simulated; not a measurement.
{"formula": "TiNi2Si3", "space_group": "I4/mmm", "property": "optical response and colour of a metal", "method": {"name": "r²SCAN", "program": "dft", "known_error": "In our tests on 21 metals, its reflectance near 633 nm missed the measured one by 4 percentage points in the median, but by 19 to 28 in copper, TiN and AuAl₂, and in an earlier test by 38 in VN."}, "notes": ["The spectrum is that of independent particles, without local fields or spin–orbit coupling. The free electrons' damping isn't calculated, but taken as 0.1 eV. The transitions between bands are smeared by 0.1 eV, and their lifetimes, which would smooth peaks and dips, are left out.", "A reflectance is a flat surface's at normal incidence, and the colour is that of its mirror reflection in daylight. They and ε are means over polarisations. The film is free-standing and has that mean ε, and the sunlight is AM1.5G. The sphere is far smaller than the wavelength, and a value for a range is a mean over photon energy.", "The lowest plasmon is taken as the first energy at which ε₁ rises through zero with an ε₂ under 2, or under 5 if that zero is sharp. The strongest peak of energy loss can lie far higher. Over 8 eV ε₁ often grazes zero, so the plasmon can be many eV wide, and another zero could have counted. Its energy hasn't been tested against measurement."], "values": {"unscreened_plasma_energy_of_free_electrons_eV": 3.29, "least_unscreened_plasma_energy_over_polarisations_eV": 2.09, "polarisation_of_plasmon_and_onset": "across c", "lowest_plasmon_eV": 19.34, "interband_onset_eV": null, "reflectance_percent": {"450 nm": 52, "550 nm": 53, "633 nm": 54, "650 nm": 55}, "permittivity_at_633_nm": {"ε1": 3.0, "ε2": 23}, "interband_ε2": {"0.5 eV": 41, "0.75 eV": 27, "1 eV": 23, "1.25 eV": 26, "1.5 eV": 29, "2 eV": 22, "3 eV": 18, "5 eV": 11}, "colour_CIELAB": {"L*": 78, "a*": 1, "b*": 1, "C*": 1}, "sunlight_absorbed_by_an_opaque_piece_percent": 45, "daylight_through_a_10_nm_film_percent": 20, "width_of_hyperbolic_range_eV": 0.0, "absorption_of_a_small_sphere_in_water_um2_per_um3": {"400 to 700 nm": 11, "700 to 1350 nm": 4.1}, "mean_interband_ε2_from_800_to_2500_nm": 27}, "structure": {"cell": {"a": 3.711, "c": 23.155}, "sites": [["Ti", "4e", 0, 0, 0.1494], ["Ni", "4d", 0, 0.5, 0.25], ["Ni", "4e", 0, 0, 0.3992], ["Si", "4e", 0, 0, 0.3055], ["Si", "8g", 0, 0.5, 0.0509]], "relaxed_in": "r²SCAN", "starting_structure": "a calculated one from the Alexandria database"}, "ground_state": {"method": "r²SCAN", "program": "dft", "energy_above_hull_meV_per_atom": 82, "magnetic_order": "none"}, "notes_on_the_results": {"notes": ["The free electrons' plasma energy is 3.29 eV (3.7 across c and 2.1 along c). The plasmon is given for light polarised across c, where the crystal conducts best. That polarisation's ε₁ first rises through zero at 0.88 eV, but with an ε₂ of 21 that is too damped to count as a plasmon. The lowest zero that is sharp, or has little loss, is the plasmon at 19.34 eV.", "Up to 8 eV, the mean ε₂ of the transitions between bands has a local peak of 31 at 1.6 eV. For light polarised across c, the ε₂ of the transitions between bands is already over 1 at 0.3 eV, the lowest energy that is looked at, so no onset is given. A clear window, in which it stays under 1 just above the plasmon, is looked for only where the plasmon lies under 5 eV.", "At 633 nm, by axis, ε is −1.6 + 26i across c and 12 + 17i along c. Depending on the polarisation, it reflects 59% across c and 45% along c, a contrast of 14 points.", "The absorption of a small sphere of it in water has no strong, clear peak between 0.5 and 5 eV, but rises to 44 μm² per μm³ by 5 eV. The sphere's plasmon needs ε₁ near −3.5 and a small ε₂.", "From 2.45 eV to 3.50 eV, ε₁ is negative for one polarisation and positive for another, and that is the widest of several such stretches. But to count as hyperbolic it has to be larger in size than ε₂ in both, and no such range is 0.05 eV wide. Within that stretch it comes nearest at 3.25 eV, where ε is −2.9 + 16i across c and 3.6 + 21i along c."]}, "run_times": {"this_property": ["r²SCAN single point with independent-particle optics (12 atoms, 400 k-points, 100-point k-mesh for the optics, 143 bands, k·p interpolation between the k-points): 55 s on 4 vCPUs (AMD EPYC)."]}}